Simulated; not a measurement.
{"formula": "In14Sn5S26", "space_group": "Cm", "property": "orbital make-up of the electronic states", "method": {"name": "r²SCAN, with Löwdin's projections of the states", "program": "our DFT code", "known_error": "In our tests on 61 crystals, our DFT code and VASP agreed within 0.05 eV on a centre and 1 point on a share nine times in ten, but another choice of orbitals often changes a share by 10 to 60% of itself, and typically moves a centre by 0.1 eV, or by 0.3 for an early metal's d and 0.7 for a metal's p."}, "notes": ["Our DFT code projects the states on free atoms' orbitals, made orthogonal by Löwdin's method, and our own script averages over energy, so counts and shares are approximate.", "A shell's centre is the mean energy of the middle 80% of its filled states, over all its element's atoms, and its marks are the means around their 10% and 90% points. Its count includes its share of the bonds, so a formally empty shell has one too.", "Energies are from the valence-band top, and states are counted down to −17 eV. A shell may have gaps between its marks, so its centre is a mean and needn't be a level. Weight in a distant band can pull a mark far out, and the centre too.", "The shares of the highest filled and the lowest empty state are means over any states that are degenerate with them. Those within 0.3 eV can differ, since a flatter band nearby can outweigh that state.", "The rest of the states lies in shells that aren't named, such as most elements' outer s, or in no orbital, as between the atoms.", "These states are calculated without spin–orbit coupling, which would split In 5p and Sn 5p."], "caution": "The crystal's structure or ground state is in some doubt; see the notes after the results.", "values": {"filled_shells": {"In 5s": {"electrons_per_atom": 0.9, "centre_eV": -6.41, "lower_mark_eV": -13.1, "upper_mark_eV": -3.7}, "In 5p": {"electrons_per_atom": 1.5, "centre_eV": null, "lower_mark_eV": null, "upper_mark_eV": -2.1}, "Sn 5s": {"electrons_per_atom": 1.9, "centre_eV": -5.34, "lower_mark_eV": -8.3, "upper_mark_eV": -0.7}, "Sn 5p": {"electrons_per_atom": 1.6, "centre_eV": null, "lower_mark_eV": null, "upper_mark_eV": -1.4}, "S 3p": {"electrons_per_atom": 4.6, "centre_eV": -2.83, "lower_mark_eV": -5.8, "upper_mark_eV": -1.1}}, "shares_within_0.3_eV_of_the_valence_band_top_percent": {"S 3p": 63, "Sn 5s": 24, "Sn 5p": 7, "In 5p": 2, "In 5s": 1, "the rest": 3}, "shares_within_0.3_eV_of_the_conduction_band_bottom_percent": {"In 5s": 38, "S 3p": 29, "Sn 5p": 13, "In 5p": 9, "Sn 5s": 1, "the rest": 10}, "shares_of_the_highest_filled_state_percent": {"S 3p": 62, "Sn 5s": 24, "Sn 5p": 6, "In 5p": 3, "In 5s": 2, "the rest": 3}, "shares_of_the_lowest_empty_state_percent": {"In 5s": 40, "S 3p": 26, "Sn 5p": 12, "In 5p": 9, "Sn 5s": 1, "the rest": 12}}, "structure": {"cell": {"a": 38.243, "b": 3.864, "c": 13.952, "beta": 91.23}, "sites": [["In", "2a", 0, 0, 0], ["In", "2a", -0.0012, 0, 0.5014], ["In", "2a", 0.1018, 0, 0.4624], ["In", "2a", 0.1637, 0, 0.9331], ["In", "2a", 0.2406, 0, 0.1426], ["In", "2a", 0.2776, 0, 0.5894], ["In", "2a", 0.4153, 0, 0.0216], ["In", "2a", 0.4571, 0, 0.7158], ["In", "2a", 0.5402, 0, 0.2933], ["In", "2a", 0.5895, 0, 1.0105], ["In", "2a", 0.7153, 0, 0.4055], ["In", "2a", 0.7493, 0, 0.8747], ["In", "2a", 0.8317, 0, 0.0671], ["In", "2a", 0.8926, 0, 0.5394], ["Sn", "2a", 0.3285, 0, 0.3644], ["Sn", "2a", 0.3422, 0, 0.807], ["Sn", "2a", 0.4332, 0, 0.3066], ["Sn", "2a", 0.569, 0, 0.747], ["Sn", "2a", 0.6642, 0, 0.6387], ["S", "2a", 0.0016, 0, 0.6816], ["S", "2a", 0.0548, 0, 0.8986], ["S", "2a", 0.0838, 0, 0.2893], ["S", "2a", 0.1101, 0, 0.6449], ["S", "2a", 0.1273, 0, 0.0793], ["S", "2a", 0.2038, 0, 0.2884], ["S", "2a", 0.211, 0, 0.8118], ["S", "2a", 0.2129, 0, 0.5456], ["S", "2a", 0.2941, 0, 0.9427], ["S", "2a", 0.3481, 0, 0.5505], ["S", "2a", 0.3654, 0, 0.1424], ["S", "2a", 0.4464, 0, 0.5018], ["S", "2a", 0.466, 0, 0.9006], ["S", "2a", 0.5316, 0, 0.1028], ["S", "2a", 0.5459, 0, 0.4866], ["S", "2a", 0.6295, 0, 0.8544], ["S", "2a", 0.6454, 0, 0.4542], ["S", "2a", 0.7125, 0, 0.0323], ["S", "2a", 0.7815, 0, 0.4521], ["S", "2a", 0.7836, 0, 0.1852], ["S", "2a", 0.7873, 0, 0.7158], ["S", "2a", 0.8727, 0, 0.9246], ["S", "2a", 0.8836, 0, 0.3594], ["S", "2a", 0.9112, 0, 0.7111], ["S", "2a", 0.9462, 0, 0.1078], ["S", "2a", 0.9909, 0, 0.3204]], "relaxed_in": "r²SCAN", "starting_structure": "a calculated one from the Materials Project"}, "ground_state": {"method": "r²SCAN", "program": "our DFT code", "energy_above_hull_meV_per_atom": 25, "magnetic_order": "none"}, "notes_on_the_results": {"notes": ["Part of In 5p lies far down, among the s bands, which pull its lower mark down to −13.4 eV, and can pull its centre too, which comes out at −6.52 eV, so neither is given as a value.", "Part of Sn 5p lies far down, among the s bands, which pull its lower mark down to −12.8 eV, and can pull its centre too, which comes out at −4.32 eV, so neither is given as a value.", "The remaining notes are on the crystal's structure and ground state.", "The crystal's relaxation moved far from the starting structure.", "At its size, the gap in r²SCAN is typically 20 to 40% too narrow, by our tests, and can be under half the real one."]}, "run_times": {"this_property": ["Our DFT code, r²SCAN single point with density of states (45 atoms, 192 k-points, 900-point k-mesh for the density of states): 50 min on 16 vCPUs (Intel Xeon)."]}}